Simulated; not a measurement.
{"formula": "RbBiS2", "space_group": "R-3m", "property": "lattice thermal conductivity", "of": {"temperature_K": 600}, "method": {"name": "the phonons' Boltzmann equation with three-phonon, four-phonon and isotope scattering, and wave-like tunnelling between branches, on forces from r²SCAN+rVV10", "program": "The DFT code, phono3py 4.13 and FourPhonon 1.3, with our own scripts for the force constants", "known_error": "In our tests near 300 K, some in PBEsol, crystals that were too anharmonic for this method or had imaginary modes came out at 0.3 to 4 times the measured value."}, "notes": ["The crystal is taken as perfectly ordered, and any mixing of its elements on one kind of site, as in a solid solution, would usually lower the conductivity, and greatly if their masses differ widely.", "Wavevectors q are in the reciprocal axes of the conventional cell.", "The vibrations are calculated without spin–orbit coupling, which can shift them with such heavy atoms.", "The remaining notes are on the crystal's structure and ground state.", "Without spin–orbit coupling, the gap in r²SCAN+rVV10 of a compound of Pb, Bi or Po can be far wider than the real one, as it is in PbTe and Bi₂Te₃.", "With spin–orbit coupling a gap in r²SCAN+rVV10 is usually too narrow, so it needn't be nearer the real one than the gap without."], "caution": "Some of these results are doubtful; see the notes after them.", "structure": {"cell": {"a": 4.131, "c": 23.009}, "sites": [["Rb", "3a", 0, 0, 0], ["Bi", "3b", 0, 0, 0.5], ["S", "6c", 0, 0, 0.2345]], "relaxed_in": "r²SCAN+rVV10", "starting_structure": "a calculated one from the Materials Project"}, "values": {"conductivity_W_per_m_K": null}, "ground_state": {"method": "r²SCAN+rVV10", "program": "dft", "energy_above_hull_meV_per_atom": 0, "magnetic_order": "none"}, "notes_on_the_results": {"notes": ["The conductivity isn't settled, since in displacements as large as thermal motion's at 600 K the cubic forces are 31.1% of the harmonic ones, and we trust force constants of the lattice at rest only up to 30%. The fitted force constants give no imaginary phonon.", "Its phonons' widths are on average 18.6% of their frequencies, counting none as over 100%, where we trust this perturbation theory only up to 8%. Without four-phonon scattering, whose calculated rates are unsure once they are so high, the mean width would be 12.4%. The solution itself came to 0.91 W/(m K), as a mean over directions. That and the figures below may be far off, and count as no values. In our tests, crystals that were too anharmonic mostly came out at 0.4 to 0.9 times their measured conductivities, but CuI at 4 times. The force constants were fitted to the forces in 108 randomly displaced supercells, with Born charges found by perturbation theory with r²SCAN.", "By direction, the solution came to 0.99 W/(m K) in the plane of a and b, and 0.75 along c.", "The heat capacity is 1.45 MJ/(m³ K). In displacements as large as classical thermal motion's, the cubic forces are 31% of the harmonic ones. The strongest bonds set that figure, which says little of a loosely held atom. Over all the modes, most of which carry little heat, the phonons' widths are on average 18.6% of their frequencies, and would be 12.4% without four-phonon scattering. Four-phonon collisions make 25% of the scattering of those that carry the heat.", "Half of the heat is carried by phonons below 45 cm⁻¹, and nine tenths below 105, in a spectrum that reaches 268. Half is carried by free paths of over 4.3 nm, in modes that hold 2.1% of the heat capacity. Half is carried by phonons that are faster than 1.8 km/s, and half by those that live longer than 2.8 ps. These medians follow whichever modes still carry the heat, so more scattering can raise them.", "By frequency, in steps of 20 cm⁻¹ from zero, the shares of the heat are 22, 23, 20, 19, 5, 2, 2, 2 and 2%, with 4% above 180. By branch, counted from the lowest at each wavevector, the first 6 carry 14, 31, 28, 9, 5 and 3%, and the other 6 together 9%.", "These are the 8 modes with the largest shares of the heat on this mesh of 3,969 wavevectors, each with its number of equivalent wavevectors, its frequency, speed and lifetime, and their joint share: branch 3 at q = (1/21, 0, 0), ×6, 18 cm⁻¹, 4.1 km/s, 13 ps, 3.3%; branch 3 at q = (0, 0, 1/3), ×2, 18 cm⁻¹, 3.6 km/s, 38 ps, 3.1%; branch 2 at q = (1/21, 0, 0), ×6, 10 cm⁻¹, 2.4 km/s, 31 ps, 2.6%; branch 1 at q = (1/21, 0, 0), ×6, 10 cm⁻¹, 2.3 km/s, 29 ps, 2.3%; branch 2 at q = (1/21, 0, 1/3), ×6, 14 cm⁻¹, 2.3 km/s, 27 ps, 2.0%; branch 1 at q = (1/21, 0, 1/3), ×6, 12 cm⁻¹, 1.7 km/s, 47 ps, 1.9%; branch 3 at q = (0, 1/21, 1/3), ×6, 23 cm⁻¹, 3.5 km/s, 11 ps, 1.9%; branch 2 at q = (1/21, 1/21, 1/3), ×12, 20 cm⁻¹, 2.4 km/s, 10 ps, 1.3%. The modes nearest Γ also stand for the longer waves that the mesh misses, so their shares, and those of the lowest frequencies, depend on the mesh. The four-phonon rates are sampled at random, so the lifetime and share of a mode that is scattered mostly that way can be far off.", "It would be 29% higher without four-phonon scattering, the same with one isotope of each element, and the same by relaxation times, which treat every collision as resisting the flow. Tunnelling between modes gives 30% of it, or 0.27 W/(m K), which is left out of the shares of the heat above. Our own correction for the longest sound waves, which phono3py's mesh samples poorly, gives 6% of the conductivity. In grains of 100 nm, whose walls scatter every phonon, it is 0.82 W/(m K), or 90% as much. Of the heat in those grains, tunnelling aside, half is carried below 52 cm⁻¹ and nine tenths below 131, and the lowest three branches carry 70%. With the bulk crystal's tunnelling, the conductivity within such a grain is 0.91 W/(m K) along a, 0.91 along b and 0.63 along c. Tunnelling isn't calculated again for the mean values without four-phonon scattering, with one isotope of each element and in grains, but is held at 0.27 W/(m K).", "By the fitted force constants, the lowest optical mode at Γ is 51 cm⁻¹, moving the atoms mostly perpendicular to c, with 56% of its kinetic energy on Rb and 38% on Bi; and the lowest mode of the waves that double the cell, at q = (0, 0, 3/2), is 27 cm⁻¹, moving the atoms mostly perpendicular to c, with 94% of its kinetic energy on Bi. Under 40 cm⁻¹ the fit can be off by tens of cm⁻¹, and can hide a weak instability.", "At 600 K its phonons are strongly damped. Heat then also shifts their frequencies, which is left out, and can change the value by a third or more.", "A separate calculation of its harmonic spectrum, by frozen waves, found no imaginary mode at its own wavevectors.", "The remaining notes are on the crystal's structure and ground state.", "Learned potentials relaxed some other structures of this formula and put them higher, and DFT didn't calculate them, so one may still be lower."]}, "run_times": {"this_property": ["Drawing of randomly displaced supercells: 1 s on 4 vCPUs (AMD EPYC).", "r²SCAN+rVV10 single point, 52 runs: from 8 s (24 atoms, 12 k-points) to 20 s (32 atoms, 24 k-points) on 16 vCPUs (AMD EPYC), summing to 9.6 min.", "r²SCAN+rVV10 single point, 60 runs: from 9 s (16 atoms, 2×2×2 k-mesh) to 25 s (28 atoms, 8 k-points) on 4 vCPUs (AMD EPYC), summing to 15 min.", "r²SCAN DFPT permittivity and Born charges with their ground state (4 atoms, 196 k-points, further k-points of its own for the field's response): 20 s on 4 vCPUs (AMD EPYC).", "phono3py and FourPhonon, phonon Boltzmann transport with three-phonon scattering and randomly sampled four-phonon processes, after a fit of force constants to given forces (4 atoms, 3,969 three-phonon q-points): 3.1 min on 16 vCPUs (AMD EPYC).", "Together these used 4.4 vCPU-hours."]}}